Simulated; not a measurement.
{"formula": "CrB4", "space_group": "Immm", "property": "surface energy and work function", "of": {"face": "(0 0 1)", "termination": "2 B, with Cr at 0.86 Å beneath it as cut"}, "method": {"name": "r²SCAN on a slab", "program": "dft", "known_error": "In our r²SCAN tests, work functions were 0.2 eV too low on average and up to 0.7 (37 faces of 16 crystals), and five elements' mean surface energies within 21% of measurement; compounds' are untested."}, "notes": ["The slab has no spin, so any moment that Cr would take up at the face is left out.", "The surface stress is rough: in our test on one face of a metal, it went from 0.8 to 1.9 N/m with the mesh and the thickness.", "The cut breaks 29.7 B–B (1.82 Å) and 29.7 Cr–B (2.09 Å) bonds per nm², for the two new faces together.", "The slab is bare and stoichiometric. A learned potential (PET-OMat) chose its cut and starting positions, from which r²SCAN relaxed it, with its middle held. A reconstruction may have been missed, and no other thickness was tried.", "The remaining notes are on the crystal's structure and ground state.", "A real form can lie above another if it is made at high pressure or temperature. DFT can also misrank two forms, as r²SCAN puts rutile above anatase, and hcp Co above bcc.", "r²SCAN puts the magnetic metals Cr, Fe and Co too low in energy beside many of their compounds, so one that has been made can seem unstable, most of all where that element is among its competing phases."], "caution": "The crystal's structure or ground state is in some doubt; see the notes after the results.", "structure": {"cell": {"a": 2.85, "b": 4.731, "c": 5.46}, "sites": [["Cr", "2a", 0, 0, 0], ["B", "8l", 0, 0.1961, 0.3422]], "relaxed_in": "r²SCAN", "starting_structure": "a calculated one from the Materials Project", "slab": {"atoms": 30, "thickness_A": 16.4, "surface_cell": {"a": 2.85, "b": 4.73, "gamma": 90.0}}}, "values": {"surface_energy_J_per_m2": 4.37, "work_function_eV": 5.95, "tensile_surface_stress_averaged_over_directions_N_per_m": 5.4, "outer_atoms_move_out_from_slab_middle_A": {"B": -0.05}}, "ground_state": {"method": "r²SCAN", "program": "dft", "energy_above_hull_meV_per_atom": 9, "magnetic_order": "none"}, "notes_on_the_results": {"notes": ["The remaining notes are on the crystal's structure and ground state.", "The crystal lies 9 meV per atom above another structure of this formula, one from the Materials Project in space group Pnnm."]}, "run_times": {"this_property": ["The learned potential PET-OMat, first guess at the structure, which DFT may not use (5 atoms): 14 s on 4 vCPUs (AMD EPYC).", "The learned potential PET-OMat, screening and relaxations of candidate slabs, 3 runs (at most 112 atoms): from 49 s (1 face) to 3.9 min (12 faces) on 16 vCPUs (AMD EPYC), summing to 5.7 min.", "r²SCAN relaxation in a fixed cell, 3 runs (cell with vacuum): from 18 s (30 atoms, 100 k-points, 5 steps) to 20 s (20 atoms, 169 k-points, 6 steps) on 16 vCPUs (AMD EPYC), summing to 57 s.", "r²SCAN single point, 4 runs: from 6 s (5 atoms, 19×19×19 k-mesh) to 23 s (30 atoms, 228 k-points, cell with vacuum) on 16 vCPUs (AMD EPYC), summing to 67 s.", "r²SCAN single point, 2 runs (5 atoms): 19 s (5,292 k-points) and 22 s (5,472 k-points) on 4 vCPUs (AMD EPYC).", "Together these used 2.1 vCPU-hours.", "These runs were for 3 cuts of its faces together."]}}